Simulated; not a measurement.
{"formula": "Y2Sc3Se6", "space_group": "C2/m", "property": "electric field gradients and quadrupole couplings", "method": {"name": "r²SCAN", "program": "dft", "known_error": "In our tests on 74 crystals, 83 quadrupole couplings of various elements lay typically 10% from the measured ones, and within 25% four times in five, though small ones can be far off."}, "notes": ["The gradients are for atoms at rest. Vzz is the tensor's principal value of largest size. A coupling is the size of eQVzz/h, for the isotope's tabulated quadrupole moment Q (Stone, IAEA, INDC(NDS)-0833, 2021). A site's number counts its element's sites in the structure's order."], "caution": "Some of these results are doubtful; see the notes after them.", "values": {"sites": {"Y": {"Vzz_1e21_V_per_m2": 0.42, "asymmetry": 0.07}, "Sc1": {"Vzz_1e21_V_per_m2": -0.83, "asymmetry": 0.82, "Vzz_axis": "towards a neighbouring Se", "isotope": "45Sc", "quadrupole_coupling_size_MHz": 4.42, "highest_NQR_line_MHz": 0.879}, "Sc2": {"Vzz_1e21_V_per_m2": 0.73, "asymmetry": 0.12, "Vzz_axis": "towards a neighbouring Se", "isotope": "45Sc", "quadrupole_coupling_size_MHz": 3.9, "highest_NQR_line_MHz": 0.835}, "Se1": {"Vzz_1e21_V_per_m2": -1.01, "asymmetry": 0.62}, "Se2": {"Vzz_1e21_V_per_m2": -2.08, "asymmetry": 0.24}}}, "structure": {"cell": {"a": 6.789, "b": 11.726, "c": 6.877, "beta": 109.24}, "sites": [["Y", "4g", 0, 0.1653, 0], ["Sc", "2c", 0, 0, 0.5], ["Sc", "4h", 0, 0.3349, 0.5], ["Se", "4i", 0.2594, 0, 0.2595], ["Se", "8j", 0.2484, 0.1643, 0.7379]], "relaxed_in": "r²SCAN", "starting_structure": "a calculated one from the Alexandria database"}, "ground_state": {"method": "r²SCAN", "program": "dft", "energy_above_hull_meV_per_atom": 4, "magnetic_order": "none"}, "notes_on_the_results": {"notes": ["At Y, Se1 and Se2, a coarser mesh of k-points may change the gradient by up to a quarter, or by 0.04 × 10²¹ V/m² where it is small.", "Where the asymmetry is near 1, Vzz's sign and axis say little."]}, "run_times": {"this_property": ["r²SCAN single point with electric field gradients, 2 runs (11 atoms): 12 s (360 k-points) and 20 s (720 k-points) on 16 vCPUs (AMD EPYC)."]}}